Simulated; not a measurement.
{"formula": "Cs4Rb2Zn2O5", "space_group": "Cm", "property": "relaxed structure and formation energy", "method": {"name": "r²SCAN", "program": "dft", "known_error": "On oxides and halides in our tests, it missed measured formation enthalpies by 0.07 eV per atom and volumes by 1% on average. Its competing phases and elements may have used any of our builds. Put on one zero, their energies agreed within 0.13 meV per atom in nine of ten, but about one magnetic run in fifty ended in another state."}, "notes": ["A learned potential took the relaxation's first steps, and DFT finished it. No distortion of lower symmetry was looked for, except any that an order of spins or orbitals brings, so the crystal may be unstable against one.", "The hull is built from a list of measured and predicted phases of these elements, in the same method. Most of those were relaxed by a learned potential and then loosely by DFT, which in a few left the potential's cell as it was.", "A label such as Cs1 counts that element's sites, in the structure's order.", "The formation energy is relative to bcc Cs, bcc Rb, hcp Zn and O₂ molecules.", "Our list of phases has no other structure of this formula, so none was compared.", "The gap of an oxide of Zn, Cd, In or tetravalent Sn in r²SCAN is often half the real one."], "values": {"formation_energy_eV_per_atom": -1.37, "energy_above_hull_meV_per_atom": 8, "cohesive_energy_eV_per_atom": 3.01, "band_gap_eV": 2.17, "gap_is_direct": false, "least_direct_gap_eV": 2.29, "density_g_per_cm3": 4.79, "volume_Å3_per_atom": 24.37, "magnetic_order": "none", "dimensions_of_bonding": 3, "is_polar": true, "nearest_neighbours_Å": {"Zn–O": 1.88, "Rb–O": 2.82, "Cs–O": 2.85}, "neighbours": {"Cs1": "5 O (2 at 2.95, 2 at 3.61 and 1 at 3.81 Å), 3 Zn (1 at 3.25, 1 at 3.67 and 1 at 3.82 Å) and 1 Cs at 3.69 Å [2 more O at 4.28 Å]", "Cs2": "5 O (2 at 3.00, 1 at 3.11 and 2 at 3.55 Å) and 1 Zn at 3.33 Å", "Cs3": "4 O at 2.85 to 3.06 Å [CsO₄, with angles of 99 to 144°]", "Rb": "5 O at 2.82 to 3.04 Å", "Zn1 and Zn2": "3 O at 1.88 to 1.92 Å [ZnO₃ trigonal plane]", "O1": "2 Zn at 1.92 Å (162° apart), 2 Rb at 2.82 Å and 2 Cs at 3.11 and 3.81 Å", "O2 and O3": "1 Zn at 1.88 Å, 4 Cs (3 at 2.85 to 3.06 and 1 at 3.55 to 3.61 Å) and 2 Rb at 2.88 to 3.04 Å"}, "shortest_distances_of_other_pairs_Å": {"Rb–Zn": 3.37, "Cs–Rb": 3.54, "Rb–Rb": 3.71, "Zn–Zn": 3.79}, "lowest_mixture_of_other_formulas": [{"formula": "Cs2Rb4Zn2O5", "space_group": "C2/m", "share_of_atoms": 0.5, "formation_energy_eV_per_atom": -1.379, "structure_is_from": "OQMD"}, {"formula": "Cs4ZnO3", "space_group": "P2_1/c", "share_of_atoms": 0.308, "formation_energy_eV_per_atom": -1.343, "structure_is_from": "the Materials Project"}, {"formula": "Cs2ZnO2", "space_group": "P2_1/c", "share_of_atoms": 0.192, "formation_energy_eV_per_atom": -1.434, "structure_is_from": "the Materials Project"}], "energy_above_that_mixture_meV_per_atom": 8}, "structure": {"cell": {"a": 7.35, "b": 12.147, "c": 7.111, "beta": 93.51}, "sites": [["Cs", "2a", 0, 0, 0], ["Cs", "2a", 0.2856, 0, 0.5902], ["Cs", "4b", 0.1385, 0.2878, 0.7906], ["Rb", "4b", 0.1384, 0.2697, 0.2939], ["Zn", "2a", 0.4342, 0, 0.1214], ["Zn", "2a", 0.8393, 0, 0.4788], ["O", "2a", 0.6118, 0, 0.3305], ["O", "4b", 0.3353, 0.1345, 0.033], ["O", "4b", 0.4446, 0.3641, 0.5487]], "relaxed_in": "r²SCAN", "before_relaxation": {"source": "a calculated one from the Open Quantum Materials Database", "space_group": "Cm", "cell": {"a": 7.3, "b": 12.145, "c": 7.073, "beta": 92.99}, "sites": [["Cs", "2a", 0, 0, 0], ["Cs", "2a", 0.2955, 0, 0.5923], ["Cs", "4b", 0.1448, 0.2896, 0.7861], ["Rb", "4b", 0.1457, 0.2692, 0.2895], ["Zn", "2a", 0.4377, 0, 0.1169], ["Zn", "2a", 0.848, 0, 0.4774], ["O", "2a", 0.613, 0, 0.3338], ["O", "4b", 0.3384, 0.136, 0.0269], ["O", "4b", 0.4542, 0.3623, 0.5448]]}}, "notes_on_the_results": {"notes": ["Through its 3 O, each Zn shares a corner with 1 Zn (Zn–O–Zn 162°). That count leaves out Cs and Rb.", "No moments survive from a start with parallel spins.", "The band gap is indirect, from a point near k = (0.68, 0, −0.05) to Γ. The least direct gap lies at Γ. Here k is in the reciprocal axes of the conventional cell."]}, "run_times": {"relaxation_and_ground_state": ["The learned potential PET-MAD, first guess at the structure, which DFT may not use (13 atoms): 15 s on 4 vCPUs (AMD EPYC).", "r²SCAN single point, 2 runs (13 atoms): 54 s (36 k-points, spin-polarised) and 86 s (120 k-points) on 4 vCPUs (Intel Xeon).", "r²SCAN relaxation (13 atoms, 36 k-points, 4 steps): 10 s on 16 vCPUs (Intel Xeon).", "r²SCAN single point with band energies (13 atoms, 36 k-points, bands at 77 k-points): 20 s on 16 vCPUs (Intel Xeon).", "r²SCAN single point with band energies (13 atoms, 36 k-points, bands at 30 k-points): 46 s on 4 vCPUs (Intel Xeon).", "Together these used 21 vCPU-minutes."]}}